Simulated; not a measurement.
{"formula": "Y2W2C3", "space_group": "C2/m", "property": "orbital make-up of the electronic states", "method": {"name": "r²SCAN, with Löwdin's projections of the states", "program": "our DFT code", "known_error": "In our tests on 61 crystals, our DFT code and VASP agreed within 0.05 eV on a centre and 1 point on a share nine times in ten, but another choice of orbitals often changes a share by 10 to 60% of itself, and typically moves a centre by 0.1 eV, or by 0.3 for an early metal's d and 0.7 for a metal's p."}, "notes": ["Our DFT code projects the states on free atoms' orbitals, made orthogonal by Löwdin's method, and our own script averages over energy, so counts and shares are approximate.", "A shell's centre is the mean energy of the middle 80% of its filled states, over all its element's atoms, and its marks are the means around their 10% and 90% points. Its count includes its share of the bonds, so a formally empty shell has one too.", "Energies are from the Fermi level, and states are counted down to −17 eV. A shell may have gaps between its marks, so its centre is a mean and needn't be a level. Weight in a distant band can pull a mark far out, and the centre too.", "Densities of states are of both spins, and are converged to about 5%, except beside narrow peaks and in dips. Those at the Fermi level are averaged over about 0.1 eV, so beside a steep edge they take in its tail.", "The rest of the states lies in shells that aren't named, such as most elements' outer s, or in no orbital, as between the atoms. Most metals' empty p shells aren't projected on, so their neighbours' counts and shares take in part of that weight.", "The d shell of Y is wide enough to take in part of the neighbours' states, so its weight in the filled states and at the Fermi level can be too high.", "These states are calculated without spin–orbit coupling, which would split W 5d."], "caution": "The crystal's structure or ground state is in some doubt; see the notes after the results.", "values": {"filled_shells": {"Y 4d": {"electrons_per_atom": 2.0, "centre_eV": null, "lower_mark_eV": null, "upper_mark_eV": -0.6}, "W 5d": {"electrons_per_atom": 4.7, "centre_eV": -3.64, "lower_mark_eV": null, "upper_mark_eV": -0.9}, "C 2p": {"electrons_per_atom": 3.3, "centre_eV": -4.0, "lower_mark_eV": -5.8, "upper_mark_eV": -1.9}}, "states_at_the_fermi_level_per_eV_per_atom": 0.36, "mean_states_per_eV_per_atom_in_ranges_from_the_fermi_level": {"−1.5 to 0 eV": 0.41, "−0.3 to 0 eV": 0.32, "0 to 0.3 eV": 0.38, "0 to 1.5 eV": 0.37}, "shares_at_the_fermi_level_percent": {"W 5d": 48, "Y 4d": 33, "C 2p": 13, "the rest": 6}, "states_at_the_fermi_level_per_eV_per_atom_of_its_element": {"Y 4d": 0.42, "W 5d": 0.6, "C 2p": 0.11}}, "structure": {"cell": {"a": 11.317, "b": 3.385, "c": 5.688, "beta": 107.23}, "sites": [["Y", "4i", 0.3866, 0, 0.6754], ["W", "4i", 0.1505, 0, 0.876], ["C", "2a", 0, 0, 0], ["C", "4i", 0.2721, 0, 0.24]], "relaxed_in": "r²SCAN", "starting_structure": "a guess, made by putting other elements into another crystal's structure, and relaxing or resizing it with learned potentials"}, "ground_state": {"method": "r²SCAN", "program": "our DFT code", "energy_above_hull_meV_per_atom": 37, "magnetic_order": "none"}, "notes_on_the_results": {"notes": ["Part of Y 4d lies far down, among the s bands, which pull its lower mark down to −9.3 eV, and can pull its centre too, which comes out at −3.08 eV, so neither is given as a value.", "Part of W 5d lies far down, among the s bands, which pull its lower mark down to −8.6 eV, so that isn't given as a value.", "Within 1.5 eV of the Fermi level the density of states, per eV and atom and averaged over about 0.1 eV, is highest (0.79) at the lower end of that range. Within 1.5 eV of the Fermi level it is lowest (0.22) at −0.45 eV.", "The remaining notes are on the crystal's structure and ground state.", "The crystal lies 37 meV per atom above another structure of this formula, one from OQMD in space group C2/m too but with its atoms arranged differently."]}, "run_times": {"this_property": ["Our DFT code, r²SCAN single point with density of states (7 atoms, 847 k-points, 4,800-point k-mesh for the density of states): 28 s on 16 vCPUs (AMD EPYC)."]}}